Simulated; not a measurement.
{"material": "amorphous Si₀.₇B₀.₃O₁.₈₅ on monolayer WSe₂", "family": "amorphous insulators on monolayer channels", "design": {"channel": "WSe2", "host": "Si", "guest": "B", "share": 0.3, "nitrogen": 0}, "what": "one periodic stack of amorphous Si₀.₇B₀.₃O₁.₈₅ and monolayer WSe₂, with two interfaces", "formula": "W12B14H8O91Se24Si33", "method": "A stack is periodic, with one perfect trigonal prismatic sheet of 12 formula units between the two faces of a film of the insulator. The film was melted and quenched alone by the learned potential PET-MAD, with every mass set to 25 u, and four hydrogens on each face, which extra anions balance (two H₂O in an oxide). Restraints kept it within 21 Å, the anions apart, and each hydrogen on an anion near its face. That potential, with D3's dispersion, laid the sheet on the film and set the stack's height. Then r²SCAN+rVV10 relaxed its atoms for up to about eight steps at Γ, and r²SCAN at one other k-point lined up the sheet and the film's middle by the potentials at their atoms. The insulator's edges are medians over 6 cells of the glass alone, which PET-MAD quenched and r²SCAN relaxed. They are from PBE0 with 1/ε∞ of exact exchange, in one snapshot of PET-MAD's zero-point and 300 K vibrations. The sheet is cut from the 2H crystal, as r²SCAN+rVV10 relaxes that. Its edges are the free sheet's in HSE06, each moved as spin–orbit coupling moves r²SCAN's. The code is our DFT code, but for the crystal, the spin–orbit shifts and the glass's ε∞, which are VASP's. VASP is version 6.6.1, in our patched build r9 for the channel, and its unpatched build for the permittivity. Stacks and cells of the glass are tested by their structures, with limits of our own, and those that fail are left out of the means. A stack fails if its film flew apart in the melt, if its film is polarised, if it holds a molecule of N₂, or if it partly crystallised. A cell of the glass fails for either of the last two reasons, and also counts as partly crystallised if neighbouring cations' bond-order vectors q₆ overlap by over 0.5 on average. One with a bond between two anions is also run in r²SCAN on 2×2×2 k-points, and fails unless it has a gap of at least 0.5 eV there. Any that fail several tests are counted under only one. The method's own check against measurements was made without these tests. A film counts as polarised if its ions' formal charges, such as −2 for O, add up to a dipole of over 15 e Å, or if its potential varies by over 1 eV with depth. That potential is r²SCAN's at the atoms, less the bulk glass's, averaged over each of six layers 3 Å deep, and without the part that the two surfaces share in the median of this design's films.", "check_against_measurements": {"summary": "This method failed its check, against 20 barriers for holes by photoemission on MoS₂ and WS₂ of one or more layers. A change of insulator was 1.31 eV off (root mean square), where 0.5 was allowed and predicting no change gives 1.28. The values were 1.0 eV off, and the worst, one each of TiO₂ and ZnO, 2.5 eV. Three changes of channel on silica were 0.95 eV off, against 0.57. Six conduction edges by internal photoemission were from 0.4 eV too low to 1.4 eV too high. These figures are from before hydrogen was tethered to the anions in the melt. The channel's gap, which the barrier for electrons subtracts, is unchecked, as are the density, the permittivity and the bonds.", "properties": {}}, "caveats": ["A stack has a gap if r²SCAN gives it over 0.3 eV at its one k-point. The others are averaged in, and the mean is unsound if they are the majority.", "By our own rule, a cell is partly crystallised if its cations' strongest Bragg peak is over half a perfect crystal's. Glassy ones have 0.15 to 0.4 of it, and some lie between.", "The hybrid's gaps of these glasses can miss those of real films by about 2 eV either way. Silica's is 9.9 eV against a measured 8.9 (Afanas'ev and Stesmans, 2000).", "The quick quench leaves defects in some films, such as molecules of water, or silicon with under four anions."], "caution": "Some of these results are doubtful; see the notes after them.", "against_photoemission": "This very pair wasn't compared. In the check's SiO₂ on multilayer WSe₂, the insulator's conduction edge over the channel's valence edge is 0.41 eV below one group's measured value. This design may miss by another amount.", "this_stack": {"electron_barrier_ev": 2.52, "hole_barrier_ev": 5.993, "r2scan_gap_at_one_k_point_ev": 2.301}, "mean_of_all_stacks": {"electron_barrier_ev": 2.665, "hole_barrier_ev": 5.848, "percent_with_a_gap": 100.0}, "stacks_in_the_mean": "4 of 16", "partly_crystallised": false, "strongest_bragg_peak_of_the_cations": 0.195, "closest_pair_across_without_hydrogen": {"atoms": "Se–O", "angstrom": 3.0}, "hydrogens_on_no_anion": 0, "oxygens_with_two_or_more_hydrogens": 0, "silicons_with_under_four_anions": 0, "quench_ps": 14.1, "structure_from_learned_potential": {"lattice_angstrom": [[11.424, 0.0, 0.0], [-5.712, 9.894, 0.0], [0.0, 0.0, 28.075]], "sites_fractional": [["W", 0.1611, 0.6555, 0.0582], ["Se", 0.8294, 0.3245, 0.0004], ["Se", 0.8278, 0.3229, 0.1182], ["W", 0.3283, 0.9895, 0.0583], ["Se", 0.9946, 0.6558, 0.9991], ["Se", 0.9958, 0.6572, 0.1179], ["W", 0.1616, 0.1559, 0.0588], ["Se", 0.8281, 0.8229, 0.999], ["Se", 0.8283, 0.8229, 0.1178], ["W", 0.3283, 0.4895, 0.0586], ["Se", 0.9951, 0.1568, 0.0003], ["Se", 0.9936, 0.1544, 0.1176], ["W", 0.4946, 0.8221, 0.0583], ["Se", 0.1611, 0.4883, 0.9994], ["Se", 0.162, 0.4899, 0.1179], ["W", 0.4952, 0.3233, 0.0584], ["Se", 0.1617, 0.9899, 0.9992], ["Se", 0.1618, 0.989, 0.1176], ["W", 0.6616, 0.6561, 0.0585], ["Se", 0.3279, 0.3223, 0.9993], ["Se", 0.3283, 0.3227, 0.1177], ["W", 0.8275, 0.9886, 0.0585], ["Se", 0.4948, 0.6556, 0.9991], ["Se", 0.4949, 0.6563, 0.1177], ["W", 0.6617, 0.1568, 0.0586], ["Se", 0.3283, 0.8225, 0.999], ["Se", 0.3279, 0.8222, 0.117], ["W", 0.8284, 0.4905, 0.059], ["Se", 0.4956, 0.1565, 0.9991], ["Se", 0.4947, 0.1563, 0.1174], ["W", 0.9947, 0.8226, 0.0584], ["Se", 0.6619, 0.4895, 0.9993], ["Se", 0.661, 0.4898, 0.118], ["W", 0.9952, 0.3233, 0.0593], ["Se", 0.6613, 0.9897, 0.9995], ["Se", 0.6608, 0.9892, 0.1175], ["O", 0.8862, 0.7661, 0.5674], ["B", 0.6754, 0.9251, 0.5811], ["Si", 0.0361, 0.2377, 0.264], ["O", 0.4331, 0.5321, 0.7977], ["O", 0.3645, 0.0401, 0.5447], ["Si", 0.8369, 0.7109, 0.4238], ["B", 0.7488, 0.2078, 0.5465], ["O", 0.4143, 0.3034, 0.7714], ["B", 0.3055, 0.9992, 0.2508], ["O", 0.7429, 0.1903, 0.9055], ["O", 0.1795, 0.8295, 0.3654], ["O", 0.2375, 0.7728, 0.8354], ["O", 0.7373, 0.1542, 0.4174], ["O", 0.1032, 0.6385, 0.431], ["O", 0.6455, 0.6431, 0.5746], ["O", 0.3526, 0.9825, 0.2085], ["Si", 0.064, 0.6805, 0.3805], ["O", 0.6234, 0.137, 0.5663], ["O", 0.3757, 0.5128, 0.5569], ["Si", 0.4941, 0.5258, 0.5921], ["Si", 0.4911, 0.6471, 0.6908], ["Si", 0.4409, 0.4023, 0.8162], ["O", 0.9079, 0.3398, 0.7367], ["Si", 0.9548, 0.8312, 0.517], ["O", 0.2466, 0.5677, 0.7965], ["O", 0.6646, 0.8872, 0.3849], ["B", 0.9577, 0.2888, 0.7033], ["O", 0.2287, 0.0609, 0.2516], ["O", 0.7327, 0.9346, 0.4644], ["O", 0.4286, 0.9209, 0.6103], ["O", 0.1214, 0.2834, 0.2144], ["O", 0.7107, 0.3285, 0.3624], ["O", 0.0938, 0.0534, 0.7571], ["O", 0.2171, 0.5727, 0.5035], ["O", 0.744, 0.1423, 0.3237], ["O", 0.0469, 0.5775, 0.3376], ["O", 0.8887, 0.7124, 0.4772], ["B", 0.6702, 0.8999, 0.6681], ["B", 0.7484, 0.8922, 0.4203], ["Si", 0.8278, 0.5157, 0.6499], ["O", 0.7918, 0.4428, 0.8789], ["O", 0.8409, 0.8516, 0.4116], ["O", 0.4261, 0.0229, 0.38], ["O", 0.3519, 0.3081, 0.2875], ["O", 0.8635, 0.0512, 0.8984], ["Si", 0.7435, 0.0717, 0.8757], ["O", 0.9968, 0.1994, 0.7175], ["Si", 0.4488, 0.11, 0.4284], ["Si", 0.2389, 0.6811, 0.4626], ["O", 0.1407, 0.2802, 0.7966], ["O", 0.6197, 0.6645, 0.7222], ["O", 0.2125, 0.4941, 0.3604], ["O", 0.788, 0.6268, 0.6333], ["O", 0.4799, 0.9717, 0.7964], ["Si", 0.9752, 0.3934, 0.6068], ["O", 0.8161, 0.6496, 0.8285], ["O", 0.0227, 0.8413, 0.8147], ["B", 0.3482, 0.5624, 0.7733], ["O", 0.9457, 0.3353, 0.3731], ["Si", 0.268, 0.9511, 0.5021], ["O", 0.4763, 0.3301, 0.6911], ["O", 0.9696, 0.3231, 0.657], ["Si", 0.7064, 0.811, 0.7478], ["O", 0.4438, 0.7245, 0.338], ["Si", 0.7842, 0.2393, 0.3694], ["O", 0.832, 0.8229, 0.7769], ["O", 0.6267, 0.0601, 0.2372], ["B", 0.6853, 0.1496, 0.4615], ["O", 0.2549, 0.2787, 0.7123], ["O", 0.3058, 0.0511, 0.456], ["O", 0.6911, 0.3698, 0.6454], ["B", 0.809, 0.9543, 0.5044], ["O", 0.8801, 0.1288, 0.2512], ["O", 0.6814, 0.5907, 0.4189], ["O", 0.6048, 0.8309, 0.7834], ["O", 0.6466, 0.6816, 0.3347], ["O", 0.3611, 0.5882, 0.7254], ["Si", 0.1808, 0.663, 0.7905], ["O", 0.4402, 0.5317, 0.3908], ["B", 0.3813, 0.3031, 0.7243], ["Si", 0.7385, 0.4879, 0.8318], ["O", 0.2911, 0.8264, 0.4877], ["Si", 0.7319, 0.0583, 0.2763], ["O", 0.2536, 0.7885, 0.7514], ["Si", 0.8924, 0.4677, 0.7508], ["O", 0.772, 0.9809, 0.5472], ["O", 0.332, 0.329, 0.8584], ["Si", 0.5999, 0.9476, 0.8137], ["O", 0.1196, 0.0837, 0.8503], ["O", 0.7196, 0.9686, 0.6268], ["O", 0.7487, 0.0884, 0.8168], ["O", 0.5459, 0.8282, 0.5699], ["O", 0.048, 0.3722, 0.2884], ["O", 0.1146, 0.8922, 0.5188], ["O", 0.4983, 0.3869, 0.597], ["O", 0.5977, 0.927, 0.8724], ["O", 0.9247, 0.6817, 0.3861], ["O", 0.9266, 0.9515, 0.5025], ["O", 0.5746, 0.4237, 0.3482], ["O", 0.8593, 0.285, 0.5731], ["O", 0.3384, 0.9557, 0.2917], ["O", 0.5365, 0.7991, 0.672], ["O", 0.5824, 0.4389, 0.8402], ["O", 0.4574, 0.1543, 0.6278], ["B", 0.7723, 0.6774, 0.591], ["O", 0.0207, 0.5724, 0.7832], ["Si", 0.5299, 0.312, 0.6402], ["O", 0.7561, 0.9249, 0.7059], ["O", 0.5132, 0.2658, 0.4107], ["Si", 0.6086, 0.8018, 0.3357], ["O", 0.4584, 0.5542, 0.6451], ["Si", 0.1706, 0.2461, 0.8502], ["Si", 0.2581, 0.5546, 0.5573], ["Si", 0.296, 0.9708, 0.3456], ["O", 0.7615, 0.4205, 0.7848], ["O", 0.3497, 0.6877, 0.4251], ["O", 0.1022, 0.2863, 0.8923], ["B", 0.8883, 0.7687, 0.8057], ["Si", 0.1286, 0.999, 0.8051], ["Si", 0.4706, 0.0646, 0.5864], ["B", 0.4294, 0.8132, 0.5901], ["Si", 0.5848, 0.5572, 0.3728], ["B", 0.6001, 0.3363, 0.3746], ["O", 0.1218, 0.4444, 0.5837], ["Si", 0.2308, 0.155, 0.2964], ["O", 0.0922, 0.161, 0.2979], ["O", 0.7711, 0.2035, 0.4987], ["Si", 0.0643, 0.4452, 0.3394], ["Si", 0.1198, 0.2036, 0.7455], ["O", 0.2757, 0.0118, 0.8003], ["O", 0.3123, 0.694, 0.587], ["O", 0.2482, 0.0839, 0.344], ["O", 0.5494, 0.0986, 0.4662], ["Si", 0.3174, 0.8971, 0.7962], ["O", 0.6702, 0.9006, 0.2903], ["O", 0.8793, 0.5449, 0.7047], ["O", 0.9442, 0.5163, 0.6165], ["Si", 0.3585, 0.6099, 0.3786], ["H", 0.4327, 0.3472, 0.3071], ["H", 0.6642, 0.1384, 0.2169], ["H", 0.2179, 0.3367, 0.2184], ["H", 0.4215, 0.9584, 0.2137], ["H", 0.0127, 0.2141, 0.9012], ["H", 0.7589, 0.2754, 0.8915], ["H", 0.8702, 0.514, 0.8944], ["H", 0.8916, 0.9959, 0.8817]]}, "structure_after_r2scan": {"lattice_angstrom": [[11.424, 0.0, 0.0], [-5.712, 9.894, 0.0], [0.0, 0.0, 28.075]], "sites_fractional": [["W", 0.2021, 0.6566, 0.0537], ["Se", 0.8706, 0.3242, 0.9954], ["Se", 0.8693, 0.3233, 0.114], ["W", 0.3685, 0.9895, 0.0538], ["Se", 0.0353, 0.6558, 0.9941], ["Se", 0.0361, 0.6577, 0.1133], ["W", 0.2022, 0.1563, 0.0536], ["Se", 0.8685, 0.8232, 0.9936], ["Se", 0.8685, 0.8229, 0.1128], ["W", 0.3691, 0.4896, 0.0537], ["Se", 0.036, 0.1568, 0.9946], ["Se", 0.0343, 0.1537, 0.113], ["W", 0.5346, 0.8227, 0.0536], ["Se", 0.2019, 0.4892, 0.9944], ["Se", 0.2031, 0.4904, 0.1133], ["W", 0.5348, 0.3226, 0.0538], ["Se", 0.2024, 0.9898, 0.9939], ["Se", 0.201, 0.9893, 0.1128], ["W", 0.702, 0.6568, 0.0533], ["Se", 0.3689, 0.323, 0.9941], ["Se", 0.3681, 0.3225, 0.1134], ["W", 0.8682, 0.9892, 0.0533], ["Se", 0.5348, 0.6564, 0.9939], ["Se", 0.5357, 0.6565, 0.113], ["W", 0.7022, 0.1574, 0.0542], ["Se", 0.3682, 0.8229, 0.994], ["Se", 0.3687, 0.8229, 0.1131], ["W", 0.8697, 0.4903, 0.0543], ["Se", 0.5355, 0.1563, 0.9944], ["Se", 0.5349, 0.1564, 0.1134], ["W", 0.035, 0.823, 0.0533], ["Se", 0.7025, 0.4892, 0.9945], ["Se", 0.7017, 0.4902, 0.1131], ["W", 0.036, 0.3228, 0.0545], ["Se", 0.7008, 0.9907, 0.9948], ["Se", 0.7019, 0.9893, 0.1132], ["O", 0.8845, 0.765, 0.5713], ["B", 0.6592, 0.9255, 0.5852], ["Si", 0.0286, 0.2445, 0.2632], ["O", 0.4281, 0.5195, 0.7982], ["O", 0.3585, 0.0473, 0.5441], ["Si", 0.8304, 0.7154, 0.427], ["B", 0.7382, 0.2013, 0.5466], ["O", 0.4043, 0.2899, 0.7707], ["B", 0.304, 0.0096, 0.2491], ["O", 0.7391, 0.2058, 0.9015], ["O", 0.1746, 0.8295, 0.3652], ["O", 0.2125, 0.7573, 0.8416], ["O", 0.7306, 0.1489, 0.4175], ["O", 0.0984, 0.6432, 0.4331], ["O", 0.6439, 0.6489, 0.5791], ["O", 0.3469, 0.9873, 0.207], ["Si", 0.0576, 0.6837, 0.3824], ["O", 0.6133, 0.1297, 0.567], ["O", 0.373, 0.5165, 0.5593], ["Si", 0.4912, 0.5296, 0.5948], ["Si", 0.4774, 0.6468, 0.6934], ["Si", 0.4315, 0.3867, 0.8163], ["O", 0.9031, 0.3242, 0.7372], ["Si", 0.9474, 0.8322, 0.5204], ["O", 0.2498, 0.5683, 0.8022], ["O", 0.6523, 0.8843, 0.3896], ["B", 0.9516, 0.2783, 0.7017], ["O", 0.2403, 0.0843, 0.2503], ["O", 0.72, 0.9326, 0.4694], ["O", 0.4093, 0.9182, 0.6099], ["O", 0.1037, 0.2904, 0.2123], ["O", 0.711, 0.3362, 0.3684], ["O", 0.0795, 0.0403, 0.7566], ["O", 0.2142, 0.575, 0.5048], ["O", 0.7296, 0.1479, 0.3238], ["O", 0.0333, 0.5752, 0.3409], ["O", 0.8794, 0.7138, 0.4806], ["B", 0.6409, 0.9042, 0.6725], ["B", 0.7373, 0.8923, 0.4249], ["Si", 0.8251, 0.5104, 0.6505], ["O", 0.809, 0.4749, 0.8744], ["O", 0.8329, 0.8558, 0.416], ["O", 0.4178, 0.0271, 0.3781], ["O", 0.3471, 0.3215, 0.2957], ["O", 0.8658, 0.0687, 0.8968], ["Si", 0.7399, 0.0808, 0.8764], ["O", 0.9959, 0.1903, 0.7119], ["Si", 0.4397, 0.1084, 0.4276], ["Si", 0.2343, 0.6841, 0.4642], ["O", 0.1423, 0.2794, 0.7903], ["O", 0.6108, 0.6796, 0.7248], ["O", 0.2051, 0.4984, 0.3627], ["O", 0.7842, 0.6228, 0.6364], ["O", 0.4553, 0.9722, 0.8094], ["Si", 0.9669, 0.3885, 0.606], ["O", 0.7731, 0.6345, 0.8092], ["O", 0.9868, 0.8303, 0.8174], ["B", 0.3423, 0.5538, 0.7766], ["O", 0.9401, 0.3312, 0.374], ["Si", 0.2607, 0.9535, 0.5025], ["O", 0.4816, 0.335, 0.6921], ["O", 0.9577, 0.318, 0.6561], ["Si", 0.6795, 0.8225, 0.7535], ["O", 0.4379, 0.7264, 0.3395], ["Si", 0.7779, 0.2399, 0.3707], ["O", 0.8092, 0.8471, 0.7835], ["O", 0.6148, 0.0536, 0.2383], ["B", 0.6752, 0.142, 0.461], ["O", 0.2507, 0.2573, 0.7083], ["O", 0.2966, 0.0487, 0.4553], ["O", 0.6884, 0.3654, 0.6435], ["B", 0.7964, 0.9527, 0.5096], ["O", 0.8716, 0.1328, 0.2537], ["O", 0.6755, 0.5945, 0.4216], ["O", 0.567, 0.8234, 0.7891], ["O", 0.6428, 0.686, 0.3374], ["O", 0.3477, 0.5758, 0.728], ["Si", 0.1732, 0.6536, 0.7954], ["O", 0.4345, 0.5346, 0.3924], ["B", 0.378, 0.2933, 0.7233], ["Si", 0.7293, 0.4842, 0.8277], ["O", 0.2848, 0.828, 0.4903], ["Si", 0.7229, 0.0615, 0.2774], ["O", 0.2462, 0.7849, 0.7585], ["Si", 0.8881, 0.4526, 0.7516], ["O", 0.7602, 0.9793, 0.5527], ["O", 0.3167, 0.311, 0.8565], ["Si", 0.5771, 0.9457, 0.8212], ["O", 0.0871, 0.0807, 0.8493], ["O", 0.6958, 0.9718, 0.6312], ["O", 0.7283, 0.0821, 0.8171], ["O", 0.532, 0.8265, 0.5727], ["O", 0.0438, 0.3793, 0.2892], ["O", 0.1077, 0.8963, 0.5196], ["O", 0.4965, 0.391, 0.5981], ["O", 0.5941, 0.9354, 0.8791], ["O", 0.9218, 0.6911, 0.3894], ["O", 0.9143, 0.9501, 0.5079], ["O", 0.5737, 0.4286, 0.3512], ["O", 0.8492, 0.2815, 0.5725], ["O", 0.3266, 0.9566, 0.2902], ["O", 0.5104, 0.795, 0.6735], ["O", 0.5717, 0.4188, 0.8405], ["O", 0.4505, 0.1556, 0.6279], ["B", 0.77, 0.6777, 0.5949], ["O", 0.0173, 0.5568, 0.7831], ["Si", 0.5282, 0.3134, 0.6404], ["O", 0.7193, 0.9387, 0.7127], ["O", 0.5057, 0.2665, 0.4125], ["Si", 0.6029, 0.8052, 0.3388], ["O", 0.4539, 0.5545, 0.648], ["Si", 0.157, 0.2465, 0.8462], ["Si", 0.2512, 0.5528, 0.5587], ["Si", 0.2858, 0.9722, 0.344], ["O", 0.7575, 0.4049, 0.7856], ["O", 0.3451, 0.6915, 0.4267], ["O", 0.0929, 0.307, 0.8824], ["B", 0.8553, 0.7679, 0.8034], ["Si", 0.0987, 0.9871, 0.8078], ["Si", 0.4603, 0.0643, 0.5864], ["B", 0.4139, 0.8099, 0.5922], ["Si", 0.5801, 0.561, 0.3751], ["B", 0.5975, 0.3407, 0.378], ["O", 0.1137, 0.4372, 0.583], ["Si", 0.2282, 0.1653, 0.2965], ["O", 0.0887, 0.1691, 0.2957], ["O", 0.7592, 0.195, 0.4989], ["Si", 0.0568, 0.4463, 0.3409], ["Si", 0.1154, 0.1917, 0.7416], ["O", 0.244, 0.9961, 0.8088], ["O", 0.2986, 0.6885, 0.59], ["O", 0.2341, 0.0818, 0.343], ["O", 0.5392, 0.092, 0.4646], ["Si", 0.2935, 0.8877, 0.8051], ["O", 0.6683, 0.907, 0.2948], ["O", 0.8756, 0.5302, 0.7051], ["O", 0.9401, 0.5145, 0.6152], ["Si", 0.3524, 0.6125, 0.3801], ["H", 0.4322, 0.351, 0.312], ["H", 0.6467, 0.1172, 0.2123], ["H", 0.1831, 0.3785, 0.2101], ["H", 0.4036, 0.9481, 0.2122], ["H", 0.012, 0.2404, 0.8988], ["H", 0.7731, 0.2942, 0.8871], ["H", 0.7866, 0.4978, 0.9051], ["H", 0.9025, 0.0209, 0.8797]]}, "definitions": "The barrier for holes is the channel's valence edge less the insulator's, and that for electrons is the insulator's conduction edge less the channel's. By our own rule, the glass's valence edge passes over one filled level for every 20 anions, which in oxides usually puts it 0.2 to 0.7 eV under the highest, and with nitrogen can put it further. Its conduction edge passes over up to as many empty levels that are spread over fewer than ten atoms.", "notes_on_the_results": {"caveats": ["The barriers rest on the dipoles of the film's faces, which the potential and the assumed amount of hydrogen set, and the standard errors leave that out. The potential feels no long-range field, and nothing keeps a film unpolarised. So a stack's barriers are for the film's middle, between faces whose own can differ by up to 1 eV in the stacks that count. An insulator that is grown on a sheet may meet it quite differently, and its screening of the sheet's gap isn't included."]}, "run_times": ["r²SCAN and HSE06 on the channel in our DFT code, 2 runs (3 to 12 atoms): 24 to 45 s each on 16 vCPUs (AMD EPYC, Intel Xeon).", "melt, quench and vibrations of the glass with PET-MAD, 6 runs (114 atoms): 1,410 to 1,624 s each on 4 vCPUs (Intel Xeon).", "r²SCAN relaxation of the glass in our DFT code, 6 runs (114 atoms): 111 to 487 s each on 16 vCPUs (AMD EPYC, Intel Xeon).", "levels of the glass in our DFT code, once with HSE06 and twice with dielectric-dependent PBE0, 6 runs (114 atoms): 190 to 343 s each on 16 vCPUs (AMD EPYC).", "melt and quench of the film with PET-MAD, 16 runs (146 atoms): 2,029 to 3,299 s each on 4 vCPUs (AMD EPYC).", "relaxation of the sheet on the film with PET-MAD and D3, 16 runs (182 atoms): 322 to 1,166 s each on 4 vCPUs (AMD EPYC, Intel Xeon).", "r²SCAN+rVV10 relaxation of the stack in our DFT code, 16 runs (182 atoms): 78 to 187 s each on 16 vCPUs (AMD EPYC, Intel Xeon)."]}